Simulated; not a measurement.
{"formula": "Pb2SbI", "space_group": "R-3m", "property": "Mössbauer parameters", "of": {"nucleus": "121Sb"}, "method": {"name": "r²SCAN+rVV10", "program": "dft", "known_error": "In our tests its isomer shifts missed 16 measured ones by 0.5 mm/s on average, and its quadrupole couplings missed 83 measured ones of various elements, three of them Sb's, by 10% in the median."}, "notes": ["The parameters are for atoms at rest. Velocities are for the γ ray of 37.13 keV. The coupling is eQVzz, for the ground level's tabulated quadrupole moment Q of −543 mb (Stone, IAEA, INDC(NDS)-0833, 2021).", "The isomer shift is against InSb, from the density at the nucleus by a straight line that is fitted to the measured shifts of 16 sites. In our tests that line put InSb itself at +0.47 mm/s, and not at zero. How well it ranks similar crystals hasn't been tested.", "Spin–orbit coupling is left out, which can move the gradients at and beside Pb, Sb and I. In our tests it moved some heavy elements' by next to nothing, and Bi's in Bi₂Se₃ by over half.", "The remaining notes are on the crystal's structure and ground state.", "Without spin–orbit coupling, the gap in r²SCAN+rVV10 of a compound of Pb, Bi or Po can be far wider than the real one, as it is in PbTe and Bi₂Te₃."], "values": {"sites": {"Sb": {"isomer_shift_mm_per_s": 0.14, "quadrupole_coupling_mm_per_s": 2.34, "Vzz_1e21_V_per_m2": -5.33, "asymmetry": 0, "Vzz_axis": "along c"}}}, "structure": {"cell": {"a": 4.601, "c": 23.288}, "sites": [["Pb", "6c", 0, 0, 0.2628], ["Sb", "3a", 0, 0, 0], ["I", "3b", 0, 0, 0.5]], "relaxed_in": "r²SCAN+rVV10", "starting_structure": "a calculated one, made by putting other elements into a structure from the Materials Project or the Crystallography Open Database and relaxing it with the learned potential PET-OMat"}, "ground_state": {"method": "r²SCAN+rVV10", "program": "dft", "energy_above_hull_meV_per_atom": 0, "magnetic_order": "none"}, "notes_on_the_results": {"notes": ["By Löwdin's projections, Sb's valence shell holds 1.60 s and 3.64 p electrons, of which the p orbital along the axis of Vzz holds 1.25 electrons, and the two across it 1.19 each on average. These counts move charge from anions to cations, so they compare only between sites with like neighbours, and to about 0.03 electron. In our tests an imbalance of under 0.2 electron followed the gradient poorly. In a few test crystals an s electron was worth about −19 mm/s of shift, and a p electron +1.", "The remaining notes are on the crystal's structure and ground state.", "Spin–orbit coupling takes the ground state's density of states at the Fermi level from 0.00 to 0.04 per eV per atom."]}, "run_times": {"this_property": ["r²SCAN+rVV10 single point with electric field gradients, 2 runs (4 atoms): 5 s (2,916 k-points) and 24 s (6,912 k-points) on 16 vCPUs.", "r²SCAN+rVV10 single point (4 atoms, 1,728 k-points): 35 s on 4 vCPUs (Intel Xeon).", "Together these used 10 vCPU-minutes."]}}